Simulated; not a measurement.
{"film": "amorphous Ga–Zn oxide (Ga:Zn = 2:1)", "defect": "an oxygen vacancy", "method": "Plane-wave PAW DFT in VASP 6.6.1, with the potentials In_d, Ga_d_GW, Zn, O and H, at 450 eV, in a periodic amorphous cell of about 72 metal atoms, made self-consistent at the one k-point (¼, ¼, ¼). Each run begins with a rough one in PBEsol, which in a charged cell gives a BRMIX warning, as it starts from neutral atoms. Every run is a single point at a structure that r²SCAN relaxed in our DFT code, in a cell that a learned potential had quenched. A defect's structure is a minimum from a search about one site. It needn't be the lowest there, nor its charge the stable one. The cell has one defect for about 100 O, and a uniform background cancels any charge. Its O are matched to the perfect film's by the least movement, which also names any vacant site, and a distance from the defect is from the nearest of that site and its H. r²SCAN and LAK are meta-GGAs, and HSE06 is a screened hybrid. A quadrupole coupling, as NMR sees it, is C_Q = eQV_zz/h, where V_zz is the largest principal value in size of the electric field gradient at the nucleus, with the atoms at rest and no spin. η is that tensor's asymmetry, from 0 to 1, and near 1 the sign of C_Q means little. Q is 2.85783 for ²H, −25.58 for ¹⁷O, 772 for ¹¹⁵In, 107 for ⁷¹Ga and 122 for ⁶⁷Zn, in mb (Pyykkö, Mol. Phys. 116, 1328, 2018), the last good to 8%. The cores are frozen, so their polarisation is left out. The atoms described are any H, any hydroxyl's O, the nearest metal to any H on metal and, where electrons are trapped, the nearby metal or pair of metals whose spheres gain most s electrons in r²SCAN. Beside an H, those must also match the metals that hold the electrons in our DFT code. If that leaves no O or no metal, the most changed one is added, which is that within 4 Å whose 1s level the defect moves most, up or down. In, Ga and Zn count as bonded to O within 2.65, 2.35 and 2.5 Å, and to H within 2.45, 2.2 and 2.25, and H to O within 1.3.", "film's_making": "The film is modelled by 8 cubic, periodic and stoichiometric cells of 168 atoms, with no surface and no hydrogen of their own. A learned potential cooled each from a melt, at 10 K/ps from 1,900 to 700 K, at no pressure. r²SCAN relaxed the cells to zero pressure, though a cube keeps a shear stress of about 1 GPa, and aged them: it put a vacancy (neutral, and +2) or a proton at each O, or a hydride beside each metal atom, relaxed, undid that and relaxed again, and kept any form that was over 0.04 eV lower with no O–O or metal–metal bond. A wider search can still find lower ones. A sputtered or ALD film isn't made so, and its structure may differ.", "known_errors": "Against PySCF's r²SCAN with all electrons in 11 small molecules, the gradients at In, Ga and Zn were on average 10 to 12% too small with the usual potentials, and 2 to 4% with semicore ones, which free the next s and p shells. With either they were about 4% too small at O, and 3% too large at H. In four cells of amorphous InGaZnO₄, semicore potentials raised In's by 10%, Ga's by 9% and Zn's by 4%. No value here is corrected for that. In five defects' cells with the usual potentials, a cutoff of 600 eV or four k-points moved an element's in r²SCAN by under 1% on average. No larger cell was tried, and no second code has repeated a film.", "lab_check": "Against seven measured couplings of Zn, Ga and O in crystalline oxides and hydroxides, r²SCAN's median miss was 20%, which misses our bar of 15%, LAK's 20% and HSE06's 18%. r²SCAN's were 20 to 26% too small at three Ga, 43% at the one Zn, and up to 17% too large at three O. With semicore potentials, which we tried afterwards, its median miss was 18%. We found none at In or H, or in a film.", "series": "Quadrupole couplings: oxygen vacancies in amorphous Ga–Zn oxide (Ga:Zn = 2:1)", "cell": {"name": "cell 3, site 101", "atoms_with_no_defect": "Ga48 Zn24 O96", "side_Å": 12.69, "film's_density_g/cm³": 5.08}, "charge": "0", "metals_about_the_vacant_site_in_the_perfect_film": "Ga3", "atoms_within_4_Å_of_the_defect_or_described_below,_by_their_numbers_in_this_cell,_xyz_in_Å": "the vacant site: 0.00 0.00 0.00; Ga 7: 0.71 -1.22 0.45; Ga 31: 1.34 1.16 0.60; O 87: -0.72 -1.66 -0.68; Ga 0: -1.03 -0.31 -1.91; O 78: 1.86 1.14 -1.58; O 89: -1.30 1.55 -2.00; O 73: 2.19 -1.65 -0.76; O 76: -1.83 2.19 0.87; O 98: 0.39 1.86 2.36; O 130: 0.84 2.92 -0.03; O 108: 0.39 -0.77 -2.96; O 95: 0.39 -2.78 1.40; Ga 15: 2.11 -0.56 -2.26; O 123: -1.44 -0.58 2.87; Zn 52: -2.55 0.79 2.05; Zn 65: 0.54 2.68 -2.07; O 79: 3.09 1.00 1.27; Ga 37: -2.57 2.26 -0.78; O 131: -3.48 -0.43 0.73; Ga 3: -0.39 3.34 1.29; O 105: -2.86 -0.75 -2.12; Zn 55: -0.13 0.41 3.76; Ga 20: -0.97 -3.38 -1.43", "about_this_form": ["The film doesn't go back once this defect is undone, so its changes include a lasting rearrangement."], "nuclei": [{"nucleus": "¹⁷O of atom 73", "is": "the most changed O within 4 Å", "neighbours_(and_how_many_O_each_metal_has)": "Ga at 1.84 Å (5 O), Ga at 1.86 Å (4 O), Ga at 1.96 Å (3 O)", "from_the_defect_Å": 2.85, "in_the_perfect_film": "Ga at 1.84 Å (5 O), Ga at 1.85 Å (4 O), Ga at 1.86 Å (4 O)", "moved_from_there_Å": 0.14, "in_the_perfect_film_in_r²SCAN": {"C_Q_MHz": 5.63, "η": 0.08}, "C_Q_MHz": {"r²SCAN": 6.1, "LAK": 5.76, "HSE06": 6.28}, "η": {"r²SCAN": 0.15, "LAK": 0.14, "HSE06": 0.16}}, {"nucleus": "⁷¹Ga of atom 7", "is": "a metal with a share of the trapped electrons", "neighbours": "O at 1.86, 1.88 and 1.96 Å; nearest metal Ga at 2.46 Å", "from_the_defect_Å": 1.48, "in_the_perfect_film": "O at 1.80, 1.80, 1.85 and 1.85 Å; nearest metal Ga at 3.06 Å", "moved_from_there_Å": 0.42, "s_electrons_gained_in_r²SCAN": 0.11, "in_the_perfect_film_in_r²SCAN": {"C_Q_MHz": 10.7, "η": 0.14}, "C_Q_MHz": {"r²SCAN": -31.0, "LAK": -32.3, "HSE06": -32.4}, "η": {"r²SCAN": 0.23, "LAK": 0.22, "HSE06": 0.22}}, {"nucleus": "⁷¹Ga of atom 31", "is": "a metal with a share of the trapped electrons", "neighbours": "O at 1.88, 1.94, 2.11 and 2.24 Å; nearest metal Ga at 2.46 Å", "from_the_defect_Å": 1.87, "in_the_perfect_film": "O at 1.85, 1.88, 1.97, 2.02 and 2.03 Å; nearest metal Ga at 2.82 Å", "moved_from_there_Å": 0.35, "s_electrons_gained_in_r²SCAN": 0.09, "in_the_perfect_film_in_r²SCAN": {"C_Q_MHz": -15.4, "η": 0.41}, "C_Q_MHz": {"r²SCAN": 23.0, "LAK": 24.2, "HSE06": 24.0}, "η": {"r²SCAN": 0.65, "LAK": 0.7, "HSE06": 0.66}}], "other_atoms_within_4_Å": {"columns": "the atom (and its neighbours), its distance from the defect in Å, C_Q in MHz in the perfect film in r²SCAN, the same here in r²SCAN, LAK and HSE06, and η here in r²SCAN", "rows": ["O 87 (Ga3, was Ga2Zn) 1.93 3.38 5.44 5.11 5.60 0.66", "Ga 0 (4 O) 2.19 -14.6 34.1 34.2 34.9 0.20", "O 78 (Ga3Zn) 2.70 2.29 2.30 2.15 2.45 0.37", "O 89 (Ga2Zn2) 2.84 2.94 2.91 2.82 2.99 0.88", "O 76 (Ga2Zn) 2.99 5.86 5.85 5.54 5.99 0.42", "O 98 (Ga3Zn) 3.02 2.73 -2.02 -1.94 -2.16 0.57", "O 130 (Ga2Zn2) 3.04 3.40 3.50 3.33 3.67 0.28", "O 108 (Ga2Zn) 3.08 -4.18 5.34 4.98 5.53 0.68", "O 95 (Ga2Zn) 3.14 4.59 4.13 3.89 4.27 0.19", "Ga 15 (4 O) 3.14 -14.5 -8.9 -9.0 -9.3 0.64", "O 123 (GaZn2) 3.27 5.53 4.42 4.15 4.57 0.49", "Zn 52 (4 O) 3.36 23.6 21.6 22.0 21.8 0.28", "Zn 65 (5 O, was 6 O) 3.42 19.4 17.3 17.8 17.4 0.30", "O 79 (Ga2Zn) 3.48 -4.75 4.06 3.81 4.18 0.94", "Ga 37 (4 O) 3.51 -10.4 -15.7 -15.7 -16.3 0.68", "O 131 (Ga2Zn) 3.58 5.13 5.36 4.95 5.56 0.29", "Ga 3 (5 O) 3.60 17.4 12.9 13.2 13.4 0.93", "O 105 (Ga3) 3.64 5.81 6.15 5.78 6.35 0.27", "Zn 55 (4 O) 3.78 -31.7 28.7 29.1 29.1 0.74", "Ga 20 (4 O) 3.79 20.8 7.4 7.4 7.7 0.42"]}, "run_times": ["r²SCAN ground state, with core levels and field gradients, in VASP, 2 runs (167 to 168 atoms): 657 to 660 s each on 16 vCPUs (AMD EPYC, Intel Xeon).", "LAK ground state, with core levels and field gradients, in VASP (167 atoms): 496 s on 16 vCPUs (Intel Xeon).", "HSE06 ground state, with core levels and field gradients, in VASP (167 atoms): 5,796 s on 16 vCPUs (Intel Xeon)."]}